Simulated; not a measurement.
{"formula": "Bi6SiTe10", "space_group": "R-3m", "property": "point defect", "of": {"defect": "Te vacancy", "site": ["Te", "6c", 0, 0, 0.181]}, "method": {"name": "r²SCAN+rVV10 supercell at one k-point, searched from several starting structures in PBEsol, corrected for its size, and set against HSE06's band edges", "program": "VASP 6.6.1, with our DFT code for the band edges and the permittivity, and pydefect 0.10.1 for the correction", "known_error": "Seven anion vacancies' levels were 0.6 eV from measured ones on average; formation energies were 0.5 eV off for Schottky and Frenkel pairs, nearly all in halides, and a like calculation of neutral oxygen vacancies was 0.8 eV off."}, "notes": ["The remaining notes are on the crystal's structure and ground state.", "Without spin–orbit coupling, the gap in r²SCAN+rVV10 of a compound of Pb, Bi or Po can be far wider than the real one, as it is in PbTe and Bi₂Te₃.", "With spin–orbit coupling a gap in r²SCAN+rVV10 is usually too narrow, so it needn't be nearer the real one than the gap without."], "caution": "Some of these results are doubtful; see the notes after them.", "values": {"host_band_gap_eV": 0.91, "stable_charges": [2, 1, 0, -2], "further_charges_may_be_stable": true, "transition_levels": [{"charges": "+2/+1", "above_valence_band_eV": 0.19, "below_conduction_band_eV": 0.72}, {"charges": "+1/0", "above_valence_band_eV": 0.21, "below_conduction_band_eV": 0.7}, {"charges": "0/-2", "above_valence_band_eV": 0.75, "below_conduction_band_eV": 0.16}], "formation_energy_with_fermi_level_at_valence_band_top_eV": {"+2": 0.94, "+1": 1.12, "0": 1.33, "-2": 2.82}, "formation_energy_with_fermi_level_in_mid_gap_eV": 1.33, "growth_for_these_energies": {"favours_the_defect": "most", "chemical_potentials_from_elements_at_0_K_eV": {"Te": -0.29}, "in_equilibrium_with": ["the phases into which the crystal would decompose, in its place", "elemental Si", "solid Bi₂Te₃ from the Materials Project", "solid BiSiTe₃ from OQMD"]}, "unpaired_electrons": {"+2": 0, "+1": 1, "0": 0, "-2": 0}, "capture_of_a_carrier": {"charge_before": 1, "captures": "electron", "zero_phonon_line_eV": 0.7, "relaxation_energy_eV": 0.25, "mean_phonon_energy_meV": 10, "huang_rhys_factor": 24.7, "classical_barrier_to_nonradiative_capture_eV": 0.2, "emission_peak_if_radiative_eV": 0.45, "emission_width_at_300_K_eV": 0.27}}, "structure": {"cell": {"a": 4.353, "c": 104.715}, "sites": [["Bi", "6c", 0, 0, 0.2368], ["Bi", "6c", 0, 0, 0.2984], ["Bi", "6c", 0, 0, 0.4692], ["Si", "3a", 0, 0, 0], ["Te", "6c", 0, 0, 0.0515], ["Te", "6c", 0, 0, 0.1162], ["Te", "6c", 0, 0, 0.181], ["Te", "6c", 0, 0, 0.3482], ["Te", "6c", 0, 0, 0.4133]], "relaxed_in": "r²SCAN+rVV10", "starting_structure": "a guess, made by putting other elements into another crystal's structure, and relaxing or resizing it with learned potentials"}, "ground_state": {"method": "r²SCAN+rVV10", "program": "our DFT code", "energy_above_hull_meV_per_atom": 53, "magnetic_order": "none"}, "notes_on_the_results": {"notes": ["By its imaginary polar vibration the perfect crystal would distort at 0 K, and these numbers are for the undistorted form.", "Charges from +2 to −2 were calculated, in a supercell of 68 atoms whose images lie 8.7 Å apart. There, at one mean-value k-point, away from Γ, VASP relaxed 17 defect structures with PBEsol, and then, with r²SCAN+rVV10, the best at each charge that the defect held. A relaxation stops, often at its first step in the second functional, once it is predicted to gain under 4 meV more in the first or 8 meV in the second, and that gain is counted. One that runs out of steps may have up to 50 meV left. The size correction (after Kumagai and Oba) uses a static permittivity taken as 27 to over 200 by axis. In our DFT code's perturbation theory with r²SCAN a polar vibration is imaginary, at 36i cm⁻¹, so the crystal has no static permittivity of its own, and that vibration is taken as real and very soft. Of three sites it is on the one that is lowest at a charge of 0, by 0.05 and 0.72 eV in PBEsol. Its other charges were started only there, and on another site its levels may differ. Of the five sites that Te has, only three were calculated.", "Aligned by the mean electrostatic potential, HSE06's valence-band top lies 0.15 eV below r²SCAN+rVV10's, and its conduction-band bottom 0.03 eV above r²SCAN+rVV10's, whose gap is 0.73 eV with the supercell's settings. Spin–orbit coupling is left out, and may narrow that gap by up to about 1 eV. Unless it is said below, a deep level stays put while those edges move, so its depth changes by that edge's shift.", "The level (0/−2) is where those two charges cross, but the charge −1 may be stable between them, since its hole might trap itself in so polar a crystal, and no distortion that would trap it was calculated. The charge of 0 may not be stable at all, since the state at a charge of −1 may lie lower. At a charge of +2 the hole has a wide orbital made of the band's own states, so that hole's energy is counted from the valence-band top, and moves with it from r²SCAN to HSE06. At a charge of −2 the electron has a wide orbital made of the band's own states, so that electron's energy is counted from the conduction-band bottom, and moves with it from r²SCAN to HSE06.", "At a charge of 0, its 3 nearest Bi (at first 3.05 Å away) move by up to 0.3 Å outwards and 0.4 Å inwards. At a charge of +1, with one unpaired electron and 67% of the atoms' spin on two Bi and one Te, its 3 nearest Bi (at first 3.05 Å away) move by up to 0.2 Å outwards and 0.3 Å inwards. At a charge of +2, its 3 nearest Bi (at first 3.05 Å away) move by under 0.05 Å on average. At a charge of −2, its 3 nearest Bi (at first 3.05 Å away) move by 0.2 to 0.5 Å inwards, and two Bi have formed a bond of 3.32 Å.", "These energies put the crystal 53 meV per atom above its competing phases of other formulas, so it is taken as level with them, which narrows the chemical potentials' range or fixes them.", "At a charge of +1 the defect can capture an electron from the conduction-band bottom, which frees 0.70 eV. The atoms then move, by 10.8 amu^½ Å in mass-weighted distance, and give 0.25 eV to phonons, so the emission peaks at 0.45 eV. Of that relaxation, 0.03 eV is the correction for the cell's size, mostly for the ions' polarisation beyond it. The motion and its forces are only those within the cell. By the forces that set off that motion, the phonons' mean energy is 10 meV, and so the Huang–Rhys factor is 25. That makes the band 0.12 eV wide at half its height in the cold, and 0.27 eV at 300 K. The two states' parabolas cross 0.20 eV up, which is the classical barrier to capture without light. Any error in HSE06's gap passes into these energies. Stiff modes rule the phonons' mean energy, so the Huang–Rhys factor is a lower bound. In our tests in GaN, this method's emission peaks were 0.15 to 0.9 eV too low.", "That near the valence-band top, and at so high a charge, (+2/+1) may not lie in the gap at all, given the error of the correction for the cell's size.", "These further numbers aren't settled. A state at a charge of −1 isn't counted, since a carrier might trap itself more deeply. If it is counted, then by r²SCAN+rVV10's own states, at +2, +1, 0, −1 and −2, the metastable (−1/−2) lies 0.18 eV below the conduction-band bottom. A carrier in a wide orbital is counted from its band edge there, and moves with it from r²SCAN to HSE06. The energy of so spread an electron depends on the cell. At its one k-point, the perfect crystal's lowest empty level lies 0.22 eV above the conduction-band bottom.", "No growth is in equilibrium with so unstable a crystal. Its own atoms' chemical potentials are on average 0.05 eV higher than those that are used, and one element's may be many times that, which would shift the formation energies, but not the levels.", "The charge +1 is stable by only 0.01 eV, which is within this method's error, so it may not be stable at all.", "The remaining notes are on the crystal's structure and ground state.", "Spin–orbit coupling takes the ground state's density of states at the Fermi level from 0.00 to 0.02 per eV per atom."]}, "run_times": {"this_property": ["Our DFT code, r²SCAN single point, 2 runs (17 atoms): 22 s (49 k-points) and 29 s (100 k-points) on 4 vCPUs (AMD EPYC).", "Our DFT code, r²SCAN single point with band energies (17 atoms, 49 k-points, bands at 35 k-points): 15 s on 16 vCPUs (AMD EPYC).", "Our DFT code, r²SCAN single point with band energies (17 atoms, 49 k-points, bands at 3 k-points): 21 s on 4 vCPUs (AMD EPYC).", "Our DFT code, HSE06 single point with band energies (17 atoms, 49 k-points, bands at 5 k-points): 4.1 min on 32 vCPUs (AMD EPYC).", "Our DFT code, r²SCAN single point with band energies (17 atoms, 49 k-points, bands at 4 k-points): 20 s on 4 vCPUs (AMD EPYC).", "Our DFT code, r²SCAN DFPT Γ-point phonons, permittivity and Born charges with their ground state (17 atoms, 100 k-points, 675-point k-mesh for the density and further k-points of its own for the field's response): 7.9 min on 16 vCPUs (AMD EPYC).", "Our DFT code, r²SCAN DFPT Γ-point phonons with their ground state (17 atoms, 361 k-points): 9.5 min on 16 vCPUs (AMD EPYC).", "pydefect, finite-size charge corrections, 17 runs: 2 to 4 s each on 4 vCPUs, summing to 60 s.", "Its runs, timed or not, include those on the perfect crystal, and any on an element, but not those behind its hull of competing phases."]}}